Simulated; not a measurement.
{"formula": "LaRhZn2", "space_group": "Pmmn", "property": "plasma frequency and Fermi velocity", "method": {"name": "r²SCAN", "program": "The DFT code and BoltzTraP2 26.3.1", "known_error": "In our tests on 28 metals, its plasma frequencies missed the measured ones by 13% in the median and were mostly too high, most of all in the magnets Fe and FeSn, at 1.7 and 2.6 times the measured."}, "notes": ["BoltzTraP2 interpolated the bands from 4095 irreducible k-points. The sums over the Fermi surface are at 300 K, without spin–orbit coupling. The plasma frequency is Drude's, unscreened. All electrons are taken to have one mean free path λ, which isn't calculated. Correlations that make electrons heavier are left out."], "caution": "The crystal's structure or ground state is in some doubt; see the notes after the results.", "values": {"plasma_frequency_eV": 3.61, "rms_fermi_velocity_1e5_m_per_s": 4.85, "resistivity_times_mean_free_path_1e-16_ohm_m2": 20.3, "lowest_plasma_frequency_eV": 2.54, "highest_plasma_frequency_eV": 4.6, "resistivity_times_mean_free_path_along_best_axis_1e-16_ohm_m2": 13.5, "resistivity_times_mean_free_path_along_worst_axis_1e-16_ohm_m2": 33.0}, "structure": {"origin_choice": 2, "cell": {"a": 4.586, "b": 5.25, "c": 6.435}, "sites": [["La", "2a", 0.25, 0.25, 0.0995], ["Rh", "2b", 0.25, 0.75, 0.2779], ["Zn", "4e", 0.25, 0.0085, 0.621]], "relaxed_in": "r²SCAN", "starting_structure": "a calculated one from the Alexandria database"}, "ground_state": {"method": "r²SCAN", "program": "dft", "energy_above_hull_meV_per_atom": 90, "magnetic_order": "none"}, "notes_on_the_results": {"notes": ["The plasma frequency is 4.60 eV along b, 3.39 along a and 2.54 along c, with a root mean square of 3.61. On their own k-mesh, these sums have 0.41 states per eV and atom at the Fermi level.", "The resistivity times λ is 13.5 × 10⁻¹⁶ Ω m² along b, 23.2 along a and 33.0 along c, with a harmonic mean of 20.3.", "The remaining notes are on the crystal's structure and ground state.", "The crystal lies 90 meV per atom above another structure of this formula, one from our own calculations in space group Pnma."]}, "run_times": {"this_property": ["r²SCAN single point with band energies (8 atoms, 280 k-points, bands at 96 k-points): 26 s on 4 vCPUs (Intel Xeon).", "r²SCAN single point with band energies, 10 runs (8 atoms, 280 k-points): from 9 s (bands at 220 k-points) to 37 s (bands at 1,510 k-points) on 16 vCPUs, summing to 3.4 min.", "BoltzTraP2, band interpolation and Boltzmann transport, 4 runs (8 atoms, 6 bands): from 4 s (96 irreducible k-points) to 13 s (1,510 irreducible k-points) on 4 vCPUs (AMD EPYC), summing to 27 s.", "BoltzTraP2, band interpolation and Boltzmann transport (8 atoms, 6 bands, 4,095 irreducible k-points): 56 s on 32 vCPUs (Intel Xeon).", "Together these used 88 vCPU-minutes."]}}